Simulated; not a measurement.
{"material": "amorphous SiO₂/largely crystalline HfO₂ with an oxide layer of 75% Ti and 25% Nb", "family": "dipole layers between amorphous silica and largely crystalline hafnia", "design": {"dopant": "Ti", "codopant": "Nb", "share": 25}, "added_cations_1e14_per_cm2": {"Nb": 1.81, "Ti": 5.44}, "method": "Learned potentials made this structure. NEP89 quenched the two films, and PET-MAD relaxed them, and then, with every mass set to 25 u, melted the middle of the stack at 5000 K, held it at 3200 K for 4.5 ps, cooled it to 1400 K in 9 ps and then to 100 K, and relaxed it. r²SCAN at 500 eV (PAW, Γ point, dipole correction) then relaxed it for up to 12 steps, towards 0.12 eV/Å. Atoms tagged 0 stayed where the potentials put them, and those tagged 2 moved as one body. The undoped stacks' and crystalline oxides' values were calculated beforehand in the DFT code, with the same PAW files. A threshold shift is the vacuum step of a blank, which is the same stack with a layer of HfO₂, less this stack's.", "check_against_measurements": "This method missed its check: for six elements, differences between mean shifts were 0.32 V off, where 0.25 was allowed and predicting no change gives 0.44. That supports a large change's direction, and not its size. The other quantities are unchecked. No measured shift was compared for Nb. Measured with Ti alone, in other stacks: about +0.25 V for 1 nm of its oxide (Maeng et al., Applied Physics Letters 96, 082905, 2010).", "limits": "There is no silicon channel, gate metal or fixed charge, and the layer was put at the interface by hand. The potentials have no explicit long-range electrostatics. PET-MAD's energies favour large dipoles more than r²SCAN's do, so it probably exaggerates differences between layers. The slab's free faces can set its gap. The melt's height is fixed by an assumed volume for each oxide, which the added thickness mostly repeats.", "note": "This is one small glass. Its step scatters from glass to glass by 0.6 to 1.2 V, depending on the layer, so only the mean of many is a prediction. A state's shares are as the DFT code divides it among the atoms, and another division would give other shares.", "zero_of_the_shifts": "The blank only adds HfO₂ to HfO₂, which should shift nothing, yet its vacuum step lies 0.26 ± 0.05 V from that of the stack with no layer, for an unknown cause. So the zero of these shifts is unsure by about that much, and those from the blank were mostly more negative than the measured ones. This layer's mean shift is negative from the blank and positive from the stack with no layer, so the calculation doesn't show which way it moves a threshold.", "threshold_shift_of_all_cells_V": {"mean": -0.107, "standard_error": 0.066, "cells": 125, "mean_from_the_stack_with_no_layer": 0.155}, "r2SCAN": {"vacuum_step_hafnia_less_silica_eV": -1.195, "slab_gap_eV": 3.16, "highest_filled_state_shares": {"O": 0.95, "Si": 0.0, "Hf": 0.05, "Nb": 0.0, "Ti": 0.0}, "lowest_empty_state_shares": {"O": 0.25, "Si": 0.0, "Hf": 0.04, "Nb": 0.32, "Ti": 0.38}, "threshold_shift_V": -0.095, "largest_force_left_eV_per_angstrom": 0.1, "dopants": {"Nb": {"effective_coordination_number": 4.79, "oxygen_bond_angstrom": 1.937, "share_of_its_oxygens_on_Si": 0.0, "share_of_its_oxygens_on_Hf": 0.89}, "Ti": {"effective_coordination_number": 4.8, "oxygen_bond_angstrom": 1.897, "share_of_its_oxygens_on_Si": 0.15, "share_of_its_oxygens_on_Hf": 0.85}}, "Si_O_Si_bridges": 46, "oxygens_on_one_Si": 4, "O_O_bonds": 0}, "structure_from_the_learned_potentials": {"cell_angstrom": [10.5, 10.5, 29.0], "elements": "O O O Si O Si Si Si Si O O O Si O O Si O O Si O Si O O Si O Si O Si O Si O O O O O Si O O Si O Si O O O O O O Si O O O O O O O Si O Si Si Si Si O Si O O O O O Si O O O O Hf O Hf Hf O O O O O O O O O Hf Hf O O O Hf O Hf O O O O Hf O Hf O O O Hf O Hf Hf O O O O Hf Hf Hf O Hf Hf O Hf O O O Hf Hf Hf O O O Hf O Hf O O O O O O O O Hf O O O O Nb O O O O Ti O Nb Ti O O O O O Ti O Ti O O O O Ti Ti O", "tags": "1010011110010111110000110000100011111101010100100001000111101011010101002212212212222111212111222221221121112122122111121111221212211121211112221111111111111111111111111", "positions_angstrom": [[2.635, 5.411, 10.316], [8.64, 5.703, 7.502], [2.441, 9.868, 8.954], [5.654, 4.928, 6.693], [6.681, 10.021, 8.802], [5.947, 0.94, 9.092], [0.447, 4.862, 12.951], [2.316, 6.648, 11.352], [1.58, 4.763, 9.233], [6.353, 4.644, 8.139], [8.553, 8.902, 7.384], [9.744, 7.297, 15.077], [1.719, 0.686, 8.483], [9.158, 10.158, 9.742], [7.189, 6.038, 11.552], [10.181, 0.254, 10.856], [4.49, 0.853, 9.796], [10.108, 1.714, 11.613], [2.967, 1.622, 5.914], [2.766, 3.223, 5.603], [8.082, 9.222, 8.882], [2.188, 3.916, 7.972], [7.849, 7.944, 9.875], [1.041, 2.503, 11.238], [8.873, 7.211, 5.355], [7.969, 4.474, 8.349], [9.904, 9.843, 5.343], [2.728, 4.519, 6.557], [9.408, 4.874, 12.405], [0.227, 0.651, 5.884], [0.451, 7.987, 6.725], [4.494, 1.259, 5.421], [7.204, 3.489, 12.082], [10.459, 9.705, 12.072], [8.402, 4.456, 9.894], [2.851, 8.392, 9.262], [0.888, 1.021, 9.857], [6.058, 8.408, 11.84], [8.563, 2.838, 5.961], [2.529, 1.774, 11.424], [8.208, 5.837, 5.932], [6.87, 1.726, 10.19], [2.876, 1.287, 7.508], [5.024, 1.92, 12.091], [8.455, 3.114, 7.575], [5.592, 3.574, 5.827], [2.254, 4.966, 16.574], [9.53, 8.482, 6.171], [0.432, 0.506, 7.5], [6.58, 5.996, 5.884], [1.726, 0.815, 5.222], [1.815, 7.87, 10.403], [4.114, 5.325, 6.818], [0.811, 6.047, 8.511], [7.326, 1.817, 5.546], [7.421, 7.625, 11.428], [0.73, 9.806, 14.911], [3.928, 0.998, 11.329], [4.497, 8.496, 11.475], [1.43, 6.865, 7.259], [6.62, 2.022, 11.786], [1.761, 5.754, 6.108], [8.086, 4.696, 11.484], [0.784, 3.606, 10.023], [8.563, 4.352, 5.276], [3.631, 7.257, 12.12], [5.712, 1.647, 7.66], [4.35, 8.303, 9.858], [5.797, 2.002, 6.089], [8.527, 8.028, 12.546], [2.737, 7.598, 7.889], [9.898, 2.016, 5.58], [8.162, 3.11, 21.964], [9.636, 10.109, 23.349], [1.545, 1.35, 20.114], [9.637, 3.109, 23.349], [1.798, 8.359, 22.246], [6.88, 8.331, 20.147], [0.432, 4.857, 23.717], [2.911, 6.609, 21.961], [5.375, 2.084, 17.438], [5.632, 6.611, 21.768], [8.49, 1.361, 23.778], [3.239, 4.859, 23.776], [8.16, 6.612, 21.965], [7.3, 0.934, 12.786], [2.66, 1.607, 18.409], [2.805, 7.953, 18.481], [0.431, 8.36, 23.72], [1.479, 8.461, 16.96], [5.631, 10.11, 21.768], [5.543, 10.183, 19.666], [3.594, 0.031, 17.311], [10.415, 6.647, 19.699], [0.385, 3.109, 21.761], [5.68, 1.359, 23.724], [2.914, 3.11, 21.961], [8.491, 8.362, 23.778], [4.385, 3.108, 23.351], [0.944, 0.47, 17.8], [7.049, 1.361, 22.253], [3.238, 1.36, 23.774], [9.395, 4.964, 19.832], [5.868, 10.023, 15.385], [7.05, 4.86, 22.251], [1.111, 3.244, 18.125], [5.735, 2.902, 19.492], [0.014, 10.372, 19.581], [0.382, 10.108, 21.762], [6.25, 4.862, 20.085], [0.383, 6.61, 21.762], [8.492, 4.862, 23.777], [5.625, 6.679, 19.62], [7.047, 8.361, 22.254], [1.801, 4.858, 22.246], [7.279, 4.688, 15.806], [0.886, 6.549, 16.068], [10.035, 0.333, 16.233], [1.51, 4.843, 20.135], [4.382, 10.109, 23.352], [6.948, 7.616, 15.434], [9.464, 1.5, 19.761], [0.121, 2.153, 15.687], [8.196, 6.318, 16.285], [1.799, 1.36, 22.245], [9.636, 6.61, 23.349], [3.425, 0.037, 14.624], [5.68, 4.859, 23.722], [8.181, 1.378, 15.952], [4.383, 6.608, 23.352], [5.635, 3.109, 21.767], [7.037, 2.914, 16.57], [9.44, 8.505, 19.991], [1.296, 6.451, 18.226], [3.238, 8.359, 23.774], [1.554, 8.433, 19.985], [0.431, 1.36, 23.717], [6.753, 1.268, 20.164], [8.739, 9.916, 14.601], [9.169, 9.895, 17.891], [10.357, 3.254, 19.783], [2.91, 10.11, 21.962], [8.159, 10.11, 21.965], [5.679, 8.359, 23.727], [6.543, 9.584, 17.948], [2.488, 9.089, 15.429], [1.18, 3.515, 12.517], [7.406, 3.254, 18.422], [0.726, 4.927, 14.543], [3.895, 9.954, 11.892], [2.495, 4.779, 18.481], [4.044, 8.102, 16.574], [4.304, 1.218, 15.891], [0.793, 3.716, 16.154], [9.204, 7.114, 17.936], [5.867, 2.013, 14.936], [3.806, 6.168, 18.797], [4.221, 1.139, 19.652], [4.378, 8.499, 19.595], [9.751, 8.8, 13.613], [3.698, 3.484, 18.87], [7.143, 0.56, 14.572], [10.01, 4.971, 16.643], [6.699, 7.038, 17.878], [2.132, 7.494, 14.642], [2.9, 2.326, 16.277], [5.858, 8.499, 16.521], [8.146, 8.51, 18.625], [1.124, 6.219, 12.337]]}, "structure_after_r2SCAN": {"cell_angstrom": [10.5, 10.5, 29.0], "elements": "O O O Si O Si Si Si Si O O O Si O O Si O O Si O Si O O Si O Si O Si O Si O O O O O Si O O Si O Si O O O O O O Si O O O O O O O Si O Si Si Si Si O Si O O O O O Si O O O O Hf O Hf Hf O O O O O O O O O Hf Hf O O O Hf O Hf O O O O Hf O Hf O O O Hf O Hf Hf O O O O Hf Hf Hf O Hf Hf O Hf O O O Hf Hf Hf O O O Hf O Hf O O O O O O O O Hf O O O O Nb O O O O Ti O Nb Ti O O O O O Ti O Ti O O O O Ti Ti O", "tags": "1010011110010111110000110000100011111101010100100001000111101011010101002212212212222111212111222221221121112122122111121111221212211121211112221111111111111111111111111", "positions_angstrom": [[2.768, 5.427, 10.205], [8.64, 5.703, 7.502], [2.412, 9.876, 8.978], [5.654, 4.928, 6.693], [6.681, 10.021, 8.802], [5.94, 0.936, 9.077], [0.474, 4.913, 12.855], [2.422, 6.63, 11.265], [1.618, 4.786, 9.224], [6.353, 4.644, 8.139], [8.553, 8.902, 7.384], [9.734, 7.654, 14.92], [1.719, 0.686, 8.483], [9.138, 10.212, 9.71], [7.265, 6.13, 11.606], [10.174, 0.351, 10.779], [4.49, 0.818, 9.792], [10.086, 1.796, 11.561], [2.967, 1.622, 5.914], [2.766, 3.223, 5.603], [8.082, 9.222, 8.882], [2.188, 3.916, 7.972], [7.885, 7.946, 9.86], [1.056, 2.545, 11.264], [8.873, 7.211, 5.355], [7.969, 4.474, 8.349], [9.904, 9.843, 5.343], [2.728, 4.519, 6.557], [9.427, 4.868, 12.375], [0.227, 0.651, 5.884], [0.451, 7.987, 6.725], [4.494, 1.259, 5.421], [7.136, 3.591, 12.021], [10.539, 9.819, 11.974], [8.412, 4.498, 9.888], [2.886, 8.412, 9.238], [0.884, 1.104, 9.818], [6.092, 8.48, 11.796], [8.563, 2.838, 5.961], [2.516, 1.761, 11.426], [8.208, 5.837, 5.932], [6.847, 1.803, 10.117], [2.876, 1.287, 7.508], [5.005, 1.96, 12.03], [8.455, 3.114, 7.575], [5.592, 3.574, 5.827], [2.249, 5.426, 16.413], [9.53, 8.482, 6.171], [0.432, 0.506, 7.5], [6.58, 5.996, 5.884], [1.726, 0.815, 5.222], [1.888, 7.88, 10.39], [4.114, 5.325, 6.818], [0.811, 6.047, 8.511], [7.326, 1.817, 5.546], [7.467, 7.711, 11.425], [0.712, 10.259, 14.704], [3.919, 0.99, 11.319], [4.536, 8.508, 11.427], [1.43, 6.865, 7.259], [6.588, 2.118, 11.696], [1.761, 5.754, 6.108], [8.094, 4.757, 11.465], [0.825, 3.689, 10.089], [8.563, 4.352, 5.276], [3.735, 7.214, 12.046], [5.712, 1.647, 7.66], [4.394, 8.355, 9.806], [5.797, 2.002, 6.089], [8.544, 8.249, 12.498], [2.737, 7.598, 7.889], [9.898, 2.016, 5.58], [8.033, 3.633, 21.738], [9.507, 10.632, 23.122], [1.439, 1.878, 19.892], [9.508, 3.632, 23.122], [1.669, 8.882, 22.019], [6.778, 8.844, 19.927], [0.303, 5.38, 23.49], [2.782, 7.132, 21.735], [5.286, 2.582, 17.197], [5.504, 7.134, 21.541], [8.362, 1.884, 23.551], [3.11, 5.382, 23.549], [8.031, 7.136, 21.738], [7.321, 1.041, 12.657], [2.586, 2.09, 18.184], [2.706, 8.474, 18.253], [0.302, 8.883, 23.493], [1.454, 8.891, 16.659], [5.502, 10.633, 21.541], [5.48, 10.689, 19.427], [3.535, 0.509, 17.05], [10.316, 7.087, 19.471], [0.256, 3.632, 21.534], [5.551, 1.882, 23.498], [2.785, 3.633, 21.734], [8.362, 8.885, 23.551], [4.256, 3.631, 23.125], [0.918, 0.902, 17.6], [6.92, 1.884, 22.026], [3.109, 1.883, 23.548], [9.302, 5.416, 19.614], [5.762, 10.417, 15.206], [6.921, 5.383, 22.024], [1.069, 3.71, 17.935], [5.66, 3.422, 19.242], [-0.058, 10.834, 19.366], [0.253, 10.631, 21.535], [6.154, 5.377, 19.854], [0.254, 7.133, 21.536], [8.363, 5.385, 23.55], [5.52, 7.19, 19.405], [6.918, 8.884, 22.028], [1.672, 5.381, 22.019], [7.24, 5.108, 15.56], [0.925, 6.952, 15.837], [10.009, 0.752, 16.034], [1.396, 5.366, 19.915], [4.253, 10.632, 23.125], [6.946, 8.045, 15.251], [9.369, 1.961, 19.505], [0.039, 2.594, 15.519], [8.164, 6.706, 16.106], [1.67, 1.883, 22.018], [9.507, 7.133, 23.122], [3.357, 0.529, 14.368], [5.551, 5.382, 23.495], [8.136, 1.761, 15.807], [4.254, 7.131, 23.125], [5.506, 3.632, 21.54], [6.981, 3.33, 16.317], [9.348, 8.975, 19.799], [1.216, 6.954, 18.001], [3.109, 8.882, 23.547], [1.461, 8.978, 19.742], [0.302, 1.883, 23.49], [6.655, 1.788, 19.93], [8.72, 10.238, 14.528], [9.15, 10.312, 17.671], [10.266, 3.701, 19.558], [2.781, 10.633, 21.735], [8.031, 10.634, 21.738], [5.55, 8.882, 23.5], [6.498, 10.045, 17.716], [2.479, 9.518, 15.127], [1.195, 3.512, 12.583], [7.319, 3.759, 18.161], [0.775, 5.237, 14.405], [3.896, 9.942, 11.89], [2.433, 5.284, 18.299], [3.971, 8.554, 16.306], [4.227, 1.691, 15.66], [0.767, 4.118, 15.999], [9.089, 7.537, 17.772], [5.856, 2.377, 14.715], [3.708, 6.69, 18.606], [4.129, 1.612, 19.406], [4.296, 9.027, 19.328], [9.745, 9.098, 13.539], [3.635, 3.983, 18.671], [7.118, 0.864, 14.462], [9.992, 5.416, 16.46], [6.593, 7.486, 17.672], [2.059, 7.939, 14.317], [2.818, 2.806, 16.048], [5.81, 8.89, 16.331], [8.081, 8.976, 18.423], [1.166, 6.178, 12.13]]}, "run_times": ["melt and quench of 2 cells with the learned potential PET-MAD, 64 runs (169 atoms): 2,472 to 5,498 s each on 4 vCPUs (AMD EPYC, Intel Xeon).", "r²SCAN relaxation, 127 runs (169 atoms): 113 to 826 s each on 16 vCPUs (AMD EPYC, Intel Xeon).", "HSE06 single point, 4 runs (169 atoms): 507 to 950 s each on 16 vCPUs (AMD EPYC, Intel Xeon)."]}